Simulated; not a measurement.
{"formula": "VSe2", "space_group": "P-3m1", "property": "relaxed structure and formation energy", "method": {"name": "r²SCAN+rVV10", "program": "dft", "known_error": "On layered crystals in our tests, it missed measured formation enthalpies by 0.08 eV per atom and volumes by 1.9% on average. Its competing phases and elements may have used one too. Put on one zero, their energies agreed within 0.13 meV per atom in nine of ten, but about one magnetic run in fifty ended in another state."}, "notes": ["The hull is built from a list of measured and predicted phases of these elements, in the same method. Most of those were relaxed by a learned potential and then loosely by DFT, which in a few left the potential's cell as it was.", "In our tests the cohesive energies of 22 transition metals missed by 0.4 eV per atom on average, and a compound carries its elements' errors in proportion.", "The states at the Fermi level are averaged over about 0.1 eV.", "The formation energy is relative to bcc V and trigonal Se.", "Without a U, r²SCAN+rVV10 can turn an insulating sulfide or selenide with moments into a metal, as r²SCAN did GaV₄S₈ in our tests, though most such metals had no gap in HSE06 either.", "r²SCAN+rVV10 can give a metal moments that are too large, or that the real one lacks, and can choose the wrong order."], "caution": "Some of these results are doubtful; see the notes after them.", "values": {"formation_energy_eV_per_atom": -0.846, "energy_above_hull_meV_per_atom": 11, "cohesive_energy_eV_per_atom": 4.29, "band_gap_eV": 0.0, "states_at_fermi_level_per_eV_per_atom": 0.45, "unenhanced_sommerfeld_coefficient_mJ_per_K2_per_mol_of_atoms": 1.07, "density_g_per_cm3": 5.63, "volume_Å3_per_atom": 20.53, "magnetic_order": "ferromagnetic", "kind_of_order_is_decided_in_this_method": false, "net_moment_μB_per_formula_unit": 1.08, "dimensions_of_bonding": 2, "is_polar": false, "nearest_neighbours_Å": {"V–Se": 2.49}, "neighbours": {"V": "6 Se at 2.49 Å [VSe₆ octahedron, angles 86 to 94°]", "Se": "3 V at 2.49 Å"}, "shortest_distances_of_other_pairs_Å": {"V–V": 3.41}, "lowest_mixture_of_other_formulas": [{"formula": "V5Se8", "space_group": "C2/m", "share_of_atoms": 0.747, "formation_energy_eV_per_atom": -0.987, "structure_is_from": "the Materials Project"}, {"formula": "V2Se9", "space_group": "C2/c", "share_of_atoms": 0.253, "formation_energy_eV_per_atom": -0.471, "structure_is_from": "the Materials Project"}], "energy_above_that_mixture_meV_per_atom": 11}, "structure": {"cell": {"a": 3.407, "c": 6.127}, "sites": [["V", "1a", 0, 0, 0], ["Se", "2d", "1/3", "2/3", 0.2498]], "relaxed_in": "r²SCAN+rVV10", "before_relaxation": {"source": "a calculated one from the Materials Project", "space_group": "P-3m1", "cell": {"a": 3.426, "c": 6.35}, "sites": [["V", "1a", 0, 0, 0], ["Se", "2d", "1/3", "2/3", 0.2413]]}}, "notes_on_the_results": {"notes": ["DFT reaches this structure both by itself and after a learned potential has taken the relaxation's first steps. No distortion of lower symmetry was looked for, except any that an order of spins or orbitals brings, so the crystal may be unstable against one.", "Through its 6 Se, V shares edges with 6 V.", "The strongest bonds, judged by their lengths, form layers, and the shortest contact between those is Se–Se at 3.64 Å.", "Another structure of this formula, one built by analogy with a form of TaSe₂, in space group R3m, lies 5 meV per atom below the crystal. That structure has a formation energy of −0.851 eV per atom and 20.6 Å³ per atom, and is listed with 3 atoms in its primitive cell. On its own mesh of k-points, that structure's gap is 0.3 eV in r²SCAN+rVV10 (a full calculation may find another magnetic order, and a gap that differs by about 1 eV).", "The relaxed crystal is itself among the listed phases, one from the Materials Project, and the Materials Project or the COD lists a sample in its space group.", "The magnetic order is undecided, since the lowest states are too close to rank with confidence."]}, "run_times": {"relaxation_and_ground_state": ["r²SCAN+rVV10 single point, 11 runs: from 5 s (3 atoms, 196 k-points, spin-polarised) to 21 s (6 atoms, 576 k-points, spin-polarised, light settings) on 4 vCPUs, summing to 1.9 min.", "r²SCAN+rVV10 single point (12 atoms, 252 k-points, spin-polarised, light settings): 3 s on one H100 GPU.", "r²SCAN+rVV10 single point, 2 runs (12 atoms, 288 k-points, spin-polarised, light settings): 10 to 14 s each on 16 vCPUs (AMD EPYC).", "r²SCAN+rVV10 relaxation, 4 runs (spin-polarised): from 8 s (3 atoms, 243 k-points, 6 steps) to 59 s (6 atoms, 405 k-points, 7 steps) on 4 vCPUs, summing to 1.9 min.", "r²SCAN+rVV10 relaxation, 5 runs (spin-polarised): from 14 s (6 atoms, 800 k-points, 5 steps) to 3.1 min (12 atoms, 1,152 k-points, 4 steps) on 16 vCPUs (AMD EPYC), summing to 4.5 min.", "r²SCAN+rVV10 relaxation, 3 runs (spin-polarised): from 5 s (3 atoms, 4,608 k-points, 6 steps) to 7 s (12 atoms, 1,152 k-points, 5 steps) on one H100 GPU, summing to 17 s.", "r²SCAN+rVV10 single point with band energies (3 atoms, 4,608 k-points, bands at 401 k-points, spin-polarised): 36 s on 4 vCPUs (Intel Xeon Platinum 8488C).", "Together these used 95 vCPU-minutes and 20 s of an H100."]}}